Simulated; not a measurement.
{"formula": "Ba2CuZn2P3", "space_group": "P6_3/mmc", "property": "electronic permittivity and Born charges", "method": {"name": "HSE06 perturbation theory, with the ions held, on the structure from r²SCAN", "program": "dft", "known_error": "In our tests of HSE06 on 19 crystals without moments, the electronic permittivity was typically 2% from the measured one, and at worst 35% too low."}, "notes": ["The structure's stability wasn't tested in HSE06."], "caution": "Some of these results are doubtful; see the notes after them.", "values": {"electronic_permittivity": null, "refractive_index": null, "principal_refractive_indices": null, "birefringence": null, "reflectance_below_the_gap": null, "electronic_polarisability_Å3_per_formula_unit": null, "electronic_permittivity_tensor": null, "born_charges_e": null}, "structure": {"cell": {"a": 4.163, "c": 24.064}, "sites": [["Ba", "4e", 0, 0, 0.1541], ["Cu", "2c", "1/3", "2/3", 0.25], ["Zn", "4f", "1/3", "2/3", 0.5383], ["P", "2d", "1/3", "2/3", 0.75], ["P", "4f", "1/3", "2/3", 0.0654]], "relaxed_in": "r²SCAN", "starting_structure": "a calculated one, made by putting other elements into a structure from the Materials Project or the Crystallography Open Database and relaxing it with the learned potential PET-OMat"}, "ground_state": {"method": "r²SCAN", "program": "dft", "energy_above_hull_meV_per_atom": 27, "magnetic_order": "none"}, "notes_on_the_results": {"notes": ["The numbers that follow are only as calculated, and are too unsure to count as results. The response to a field didn't converge with the k-points of our usual mesh, and no finer one was run.", "Electronic permittivity ε∞, with the ions held: 9.42 in the plane of a and b and 8.90 along c, with a mean of 9.25. Well below the gap and above the vibrations, the mean gives a refractive index of 3.041, and the birefringence is 0.085, with the lower index for a field along c.", "Born charges in e, as means over directions: Ba +2.91 (principal values +2.37, +2.37 and +3.98), Cu +0.24 (principal values −0.69, +0.70 and +0.70), Zn +1.78 (principal values +1.33, +2.00 and +2.00), P1 −3.25, P2 −3.18.", "Where the gap without exact exchange is narrow or closed, as it is here, HSE06's electronic permittivity can be far off.", "The remaining notes are on the crystal's structure and ground state.", "In r²SCAN, a gap as narrow as this crystal's is often half the real one, or less."]}, "run_times": {"this_property": ["HSE06 single point (16 atoms, 27 k-points): 18 s on 16 vCPUs (AMD EPYC).", "HSE06 DFPT permittivity and Born charges with their ground state (16 atoms, 27 k-points): 12 min on 32 vCPUs (AMD EPYC).", "Together these used 6.6 vCPU-hours."]}}